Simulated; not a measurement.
{"formula": "AgMn(PO4)2", "space_group": "C2/m", "property": "relaxed structure and formation energy", "method": {"name": "r²SCAN", "program": "dft", "known_error": "On oxides and halides in our tests, it missed measured formation enthalpies by 0.07 eV per atom and volumes by 1% on average. Its competing phases and elements may have used any of our builds. Put on one zero, their energies agreed within 0.13 meV per atom in nine of ten, but about one magnetic run in fifty ended in another state."}, "notes": ["A learned potential took the relaxation's first steps, and DFT finished it. No distortion of lower symmetry was looked for, except any that an order of spins or orbitals brings, so the crystal may be unstable against one.", "The hull is built from a list of measured and predicted phases of these elements, in the same method. Most of those were relaxed by a learned potential and then loosely by DFT, which in a few left the potential's cell as it was.", "In our tests the cohesive energies of 22 transition metals missed by 0.4 eV per atom on average, and a compound carries its elements' errors in proportion.", "A label such as O1 counts that element's sites, in the structure's order.", "Through its 6 O, Ag shares edges with 2 Mn, and corners with 6 P. Through its 6 O, Mn shares edges with 2 Ag, and corners with 6 P. Through its 4 O, P shares corners with 3 Ag and 3 Mn.", "Our list of phases has no other structure of this formula, so none was compared.", "Its gap is called direct or indirect in the zone of the magnetic cell, which is twice as large as the crystal's primitive cell and folds its bands.", "r²SCAN can choose the wrong magnetic order, or give one to a crystal that really has none."], "caution": "Some of these results are doubtful; see the notes after them.", "values": {"formation_energy_eV_per_atom": -1.886, "energy_above_hull_meV_per_atom": 18, "cohesive_energy_eV_per_atom": 4.85, "band_gap_eV": 0.44, "gap_is_direct": true, "least_direct_gap_eV": 0.44, "density_g_per_cm3": 4.24, "volume_Å3_per_atom": 11.52, "magnetic_order": "antiferromagnetic", "kind_of_order_is_decided_in_this_method": true, "net_moment_μB_per_formula_unit": 0.0, "dimensions_of_bonding": 3, "is_polar": false, "nearest_neighbours_Å": {"P–O": 1.51, "Mn–O": 1.84, "Ag–O": 2.07}, "neighbours": {"Ag": "6 O (2 at 2.07 and 4 at 2.47 Å, the nearest two 180° apart)", "Mn": "6 O (2 at 1.84 and 4 at 1.91 Å) [MnO₆ octahedron]", "P": "4 O (1 at 1.51, 1 at 1.52 and 2 at 1.56 Å)", "O1": "1 P at 1.52 Å and 1 Mn at 1.84 Å (P–O–Mn 140°)", "O2": "1 P at 1.51 Å and 1 Ag at 2.07 Å (P–O–Ag 128°)", "O3": "1 P at 1.56 Å, 1 Mn at 1.91 Å (P–O–Mn 133°) and 1 Ag at 2.47 Å"}, "shortest_distances_of_other_pairs_Å": {"Ag–Mn": 3.42}, "lowest_mixture_of_other_formulas": [{"formula": "MnP2O7", "space_group": "P-1", "share_of_atoms": 0.625, "formation_energy_eV_per_atom": -2.223, "structure_is_from": "the Materials Project"}, {"formula": "Ag2PO4", "space_group": "Fddd", "share_of_atoms": 0.292, "formation_energy_eV_per_atom": -1.335, "structure_is_by_analogy": true}, {"formula": "MnO2", "space_group": "P4_2/mnm", "share_of_atoms": 0.062, "formation_energy_eV_per_atom": -2.008, "structure_is_from": "the Materials Project"}, {"formula": "O2", "space_group": "C2/m", "share_of_atoms": 0.021, "formation_energy_eV_per_atom": -0.028, "structure_is_from": "the Materials Project"}], "energy_above_that_mixture_meV_per_atom": 18}, "structure": {"cell": {"a": 7.862, "b": 5.157, "c": 6.833, "beta": 93.33}, "sites": [["Ag", "2a", 0, 0, 0], ["Mn", "2c", 0, 0, 0.5], ["P", "4i", 0.3447, 0, 0.2829], ["O", "4i", 0.2287, 0, 0.454], ["O", "4i", 0.2584, 0, 0.0795], ["O", "8j", 0.0378, 0.2553, 0.6995]], "relaxed_in": "r²SCAN", "before_relaxation": {"source": "a calculated one, made by putting other elements into a structure from the Materials Project or the Crystallography Open Database and relaxing it with the learned potential PET-OMat", "space_group": "C2/m", "cell": {"a": 7.998, "b": 5.305, "c": 6.959, "beta": 93.86}, "sites": [["Ag", "2a", 0, 0, 0], ["Mn", "2c", 0, 0, 0.5], ["P", "4i", 0.3424, 0, 0.2826], ["O", "4i", 0.2293, 0, 0.4523], ["O", "4i", 0.2536, 0, 0.0805], ["O", "8j", 0.0419, 0.2594, 0.7033]]}}, "notes_on_the_results": {"notes": ["The formation energy is relative to fcc Ag, antiferromagnetic δ-Mn (lower in r²SCAN than its usual form), black P (measured enthalpies usually start from red P or else from white P, which lies higher) and O₂ molecules.", "Without a U, the gap in r²SCAN of a compound with moments on an open d shell can be several times too narrow."]}, "run_times": {"relaxation_and_ground_state": ["r²SCAN single point, 6 runs (12 atoms): from 9 s (144 k-points, light settings) to 14 s (144 k-points, spin-polarised, light settings) on 4 vCPUs, summing to 76 s.", "r²SCAN single point, 16 runs (spin-polarised): from 7 s (12 atoms, 196 k-points, light settings) to 37 s (24 atoms, 72 k-points, light settings) on 16 vCPUs, summing to 3.6 min.", "r²SCAN relaxation, 2 runs (spin-polarised): 14 s (12 atoms, 147 k-points, 7 steps) and 14 s (24 atoms, 72 k-points, 5 steps) on 16 vCPUs (AMD EPYC).", "r²SCAN single point with band energies, 2 runs (24 atoms, 144 k-points, spin-polarised): 20 s (bands at 25 k-points) and 33 s (bands at 160 k-points) on 16 vCPUs.", "Together these used 85 vCPU-minutes."]}}